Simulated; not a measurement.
{"formula": "Ag2AuGa", "space_group": "Pnma", "property": "plasma frequency and Fermi velocity", "method": {"name": "r²SCAN", "program": "The DFT code and BoltzTraP2 26.3.1", "known_error": "In our tests on 28 metals, its plasma frequencies missed the measured ones by 13% in the median and were mostly too high, most of all in the magnets Fe and FeSn, at 1.7 and 2.6 times the measured."}, "notes": ["BoltzTraP2 interpolated the bands from 6110 irreducible k-points. The sums over the Fermi surface are at 300 K, without spin–orbit coupling. The plasma frequency is Drude's, unscreened. All electrons are taken to have one mean free path λ, which isn't calculated. Correlations that make electrons heavier are left out."], "values": {"plasma_frequency_eV": 5.74, "rms_fermi_velocity_1e5_m_per_s": 9.75, "resistivity_times_mean_free_path_1e-16_ohm_m2": 15.4, "lowest_plasma_frequency_eV": 5.34, "highest_plasma_frequency_eV": 6.12, "resistivity_times_mean_free_path_along_best_axis_1e-16_ohm_m2": 13.1, "resistivity_times_mean_free_path_along_worst_axis_1e-16_ohm_m2": 18.2}, "structure": {"cell": {"a": 5.839, "b": 9.399, "c": 5.143}, "sites": [["Ag", "8d", 0.1242, 0.0161, 0.2504], ["Au", "4c", 0.3634, 0.25, 0.0164], ["Ga", "4c", 0.4009, 0.25, 0.5207]], "relaxed_in": "r²SCAN", "starting_structure": "a calculated one from the Alexandria database"}, "ground_state": {"method": "r²SCAN", "program": "dft", "energy_above_hull_meV_per_atom": 47, "magnetic_order": "none"}, "notes_on_the_results": {"notes": ["The plasma frequency is 6.12 eV along a, 5.72 along c and 5.34 along b, with a root mean square of 5.74. On their own k-mesh, these sums have 0.23 states per eV and atom at the Fermi level.", "The resistivity times λ is 13.1 × 10⁻¹⁶ Ω m² along a, 15.6 along c and 18.2 along b, with a harmonic mean of 15.4."]}, "run_times": {"this_property": ["r²SCAN single point with band energies, 24 runs (16 atoms, 150 k-points): from 11 s (bands at 60 k-points) to 1.7 min (bands at 611 k-points) on 16 vCPUs, summing to 18 min.", "BoltzTraP2, band interpolation and Boltzmann transport, 5 runs (16 atoms, 8 bands): from 11 s (60 irreducible k-points) to 45 s (2,249 irreducible k-points) on 4 vCPUs (Intel Xeon), summing to 1.7 min.", "BoltzTraP2, band interpolation and Boltzmann transport (16 atoms, 8 bands, 6,110 irreducible k-points): 2.1 min on 32 vCPUs (Intel Xeon).", "Together these used 6.0 vCPU-hours."]}}